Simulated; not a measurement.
{"series": "Responses to fields and strains: Hf0.5Zr0.5O2 with 4 Ti on cation sites, in a cell of 32 formula units, as a (001) film", "what_changes": "the strain", "about": "These values are gathered from the members' own records, and the series may have further members that aren't given here. A pair of members is compared in the methods that have both. The methods disagree on it if two put it in opposite orders, each by more than any stated margin, and it's otherwise too close to tell if one is within that margin. Signs are counted likewise. A percentage is null where the mean size is within the margin. Agreement between methods doesn't show that they're right.", "quantities": [{"quantity": "the polar phase's static permittivity normal to the film", "methods_and_checks": ["DFT, for one domain at 0 K, from structures that the learned potential PET-MAD proposed. Each functional has its own relaxations. Against measurements, the static permittivity of stress-free cells in r²SCAN+rVV10 had errors of −31 to +145% (8 values) in HfO2 and its alloys and −11 to +27% (6 values) in ZrO2 and its alloys."], "members": [{"member": "-2%", "r²SCAN+rVV10": 26.5, "r²SCAN": 28.5, "PBEsol": 27.0, "LDA": 24.7}, {"member": "0%", "r²SCAN+rVV10": 30.4, "r²SCAN": 32.3, "PBEsol": 30.9, "LDA": 26.9}, {"member": "2%", "r²SCAN+rVV10": 39.2, "PBEsol": 37.9, "LDA": 30.8}], "agreement": {"margin": 0.3, "all methods": {"on_each_member's_sign": {"agree": 3, "disagree": 0}, "on_each_pair's_order": {"agree": 3, "disagree": 0}}, "PBEsol against r²SCAN+rVV10": {"on_each_member's_sign": {"agree": 3, "disagree": 0}, "on_each_pair's_order": {"agree": 3, "disagree": 0}, "mean_difference": -0.1, "mean_absolute_difference_as_percent_of_the_mean_size": 2.4, "mean_absolute_difference_in_changes_between_members_as_percent_of_their_mean_size": 14.2}, "LDA against r²SCAN+rVV10": {"on_each_member's_sign": {"agree": 3, "disagree": 0}, "on_each_pair's_order": {"agree": 3, "disagree": 0}, "mean_difference": -4.57, "mean_absolute_difference_as_percent_of_the_mean_size": 14.3, "mean_absolute_difference_in_changes_between_members_as_percent_of_their_mean_size": 52.0}, "r²SCAN against r²SCAN+rVV10": {"on_each_member's_sign": {"agree": 2, "disagree": 0}, "on_each_pair's_order": {"agree": 1, "disagree": 0}, "mean_difference": 1.95, "mean_absolute_difference_as_percent_of_the_mean_size": 6.9, "mean_absolute_difference_in_changes_between_members_as_percent_of_their_mean_size": 2.6}}}, {"quantity": "the polar phase's e33, in C/m²", "methods_and_checks": ["DFT, for one domain at 0 K, from structures that the learned potential PET-MAD proposed. Each functional has its own relaxations. Signs are for an axis along the polarisation, as counted from the fluorite structure. This quantity wasn't checked against measurements in HfO2 or ZrO2."], "members": [{"member": "-2%", "r²SCAN+rVV10": -0.89, "r²SCAN": -0.99, "PBEsol": -0.78, "LDA": -0.94}, {"member": "0%", "r²SCAN+rVV10": -2.24, "r²SCAN": -2.18, "PBEsol": -2.07, "LDA": -1.88}, {"member": "2%", "r²SCAN+rVV10": -3.52, "PBEsol": -2.96, "LDA": -2.64}], "agreement": {"margin": 0.015, "all methods": {"on_each_member's_sign": {"agree": 3, "disagree": 0}, "on_each_pair's_order": {"agree": 3, "disagree": 0}}, "PBEsol against r²SCAN+rVV10": {"on_each_member's_sign": {"agree": 3, "disagree": 0}, "on_each_pair's_order": {"agree": 3, "disagree": 0}, "mean_difference": 0.28, "mean_absolute_difference_as_percent_of_the_mean_size": 12.6, "mean_absolute_difference_in_changes_between_members_as_percent_of_their_mean_size": 17.1}, "LDA against r²SCAN+rVV10": {"on_each_member's_sign": {"agree": 3, "disagree": 0}, "on_each_pair's_order": {"agree": 3, "disagree": 0}, "mean_difference": 0.397, "mean_absolute_difference_as_percent_of_the_mean_size": 19.4, "mean_absolute_difference_in_changes_between_members_as_percent_of_their_mean_size": 35.4}, "r²SCAN against r²SCAN+rVV10": {"on_each_member's_sign": {"agree": 2, "disagree": 0}, "on_each_pair's_order": {"agree": 1, "disagree": 0}, "mean_difference": -0.02, "mean_absolute_difference_as_percent_of_the_mean_size": 5.1, "mean_absolute_difference_in_changes_between_members_as_percent_of_their_mean_size": 11.9}}}, {"quantity": "the polar phase's d33 with its plane clamped, in pm/V", "methods_and_checks": ["DFT, for one domain at 0 K, from structures that the learned potential PET-MAD proposed. Each functional has its own relaxations. Signs are for an axis along the polarisation, as counted from the fluorite structure. This quantity wasn't checked against measurements in HfO2 or ZrO2."], "members": [{"member": "-2%", "r²SCAN+rVV10": -2.18, "r²SCAN": -2.47, "PBEsol": -1.98, "LDA": -2.26}, {"member": "0%", "r²SCAN+rVV10": -6.26, "r²SCAN": -6.02, "PBEsol": -6.03, "LDA": -5.03}, {"member": "2%", "note": "Its own record lists a doubt. The polar phase's softest strain has a modulus of 34 GPa in r²SCAN+rVV10, 33 GPa in PBEsol and 57 GPa in LDA, so the constants d that involve it are uncertain.", "r²SCAN+rVV10": -10.87, "PBEsol": -9.11, "LDA": -7.89}], "agreement": {"margin": 0.05, "all methods": {"on_each_member's_sign": {"agree": 3, "disagree": 0}, "on_each_pair's_order": {"agree": 3, "disagree": 0}}, "PBEsol against r²SCAN+rVV10": {"on_each_member's_sign": {"agree": 3, "disagree": 0}, "on_each_pair's_order": {"agree": 3, "disagree": 0}, "mean_difference": 0.73, "mean_absolute_difference_as_percent_of_the_mean_size": 11.3, "mean_absolute_difference_in_changes_between_members_as_percent_of_their_mean_size": 18.0}, "LDA against r²SCAN+rVV10": {"on_each_member's_sign": {"agree": 3, "disagree": 0}, "on_each_pair's_order": {"agree": 3, "disagree": 0}, "mean_difference": 1.38, "mean_absolute_difference_as_percent_of_the_mean_size": 22.2, "mean_absolute_difference_in_changes_between_members_as_percent_of_their_mean_size": 35.2}, "r²SCAN against r²SCAN+rVV10": {"on_each_member's_sign": {"agree": 2, "disagree": 0}, "on_each_pair's_order": {"agree": 1, "disagree": 0}, "mean_difference": -0.025, "mean_absolute_difference_as_percent_of_the_mean_size": 6.3, "mean_absolute_difference_in_changes_between_members_as_percent_of_their_mean_size": 13.0}}}, {"quantity": "the monoclinic phase's static permittivity normal to the film, with its long axis (when stress-free) along the film's normal and its twofold axis in the film's plane", "methods_and_checks": ["DFT, for one domain at 0 K, from structures that the learned potential PET-MAD proposed. Each functional has its own relaxations. Against measurements, the static permittivity of stress-free cells in r²SCAN+rVV10 had errors of −31 to +145% (8 values) in HfO2 and its alloys and −11 to +27% (6 values) in ZrO2 and its alloys."], "members": [{"member": "-2%", "r²SCAN+rVV10": 16.3, "r²SCAN": 16.6, "PBEsol": 16.8, "LDA": 15.9}, {"member": "0%", "r²SCAN+rVV10": 16.9, "r²SCAN": 17.3, "PBEsol": 17.4, "LDA": 16.4}], "agreement": {"margin": 0.2, "all methods": {"on_each_member's_sign": {"agree": 2, "disagree": 0}, "on_each_pair's_order": {"agree": 1, "disagree": 0}}, "r²SCAN against r²SCAN+rVV10": {"on_each_member's_sign": {"agree": 2, "disagree": 0}, "on_each_pair's_order": {"agree": 1, "disagree": 0}, "mean_difference": 0.35, "mean_absolute_difference_as_percent_of_the_mean_size": 2.1, "mean_absolute_difference_in_changes_between_members_as_percent_of_their_mean_size": 16.7}, "PBEsol against r²SCAN+rVV10": {"on_each_member's_sign": {"agree": 2, "disagree": 0}, "on_each_pair's_order": {"agree": 1, "disagree": 0}, "mean_difference": 0.5, "mean_absolute_difference_as_percent_of_the_mean_size": 3.0, "mean_absolute_difference_in_changes_between_members_as_percent_of_their_mean_size": 0.0}, "LDA against r²SCAN+rVV10": {"on_each_member's_sign": {"agree": 2, "disagree": 0}, "on_each_pair's_order": {"agree": 1, "disagree": 0}, "mean_difference": -0.45, "mean_absolute_difference_as_percent_of_the_mean_size": 2.7, "mean_absolute_difference_in_changes_between_members_as_percent_of_their_mean_size": 16.7}}}, {"quantity": "the tetragonal phase's static permittivity normal to the film, with its fourfold axis in the film's plane", "methods_and_checks": ["DFT, for one domain at 0 K, from structures that the learned potential PET-MAD proposed. Each functional has its own relaxations. Against measurements, the static permittivity of stress-free cells in r²SCAN+rVV10 had errors of −31 to +145% (8 values) in HfO2 and its alloys and −11 to +27% (6 values) in ZrO2 and its alloys."], "members": [{"member": "0%", "note": "In every method the tetragonal cell has distorted with the cell's own period, and only 46 to 54% of the Hf and Zr that could have eight bonds keep them. That can halve its permittivity.", "r²SCAN+rVV10": 51.1, "r²SCAN": 50.9, "PBEsol": 50.5, "LDA": 52.9}, {"member": "2%", "note": "In every method the tetragonal cell has distorted with the cell's own period, and only 18 to 32% of the Hf and Zr that could have eight bonds keep them. That can halve its permittivity.", "r²SCAN+rVV10": 42.2, "r²SCAN": 35.7, "PBEsol": 36.8, "LDA": 39.6}], "agreement": {"margin": 0.5, "all methods": {"on_each_member's_sign": {"agree": 2, "disagree": 0}, "on_each_pair's_order": {"agree": 1, "disagree": 0}}, "r²SCAN against r²SCAN+rVV10": {"on_each_member's_sign": {"agree": 2, "disagree": 0}, "on_each_pair's_order": {"agree": 1, "disagree": 0}, "mean_difference": -3.35, "mean_absolute_difference_as_percent_of_the_mean_size": 7.2, "mean_absolute_difference_in_changes_between_members_as_percent_of_their_mean_size": 70.8}, "PBEsol against r²SCAN+rVV10": {"on_each_member's_sign": {"agree": 2, "disagree": 0}, "on_each_pair's_order": {"agree": 1, "disagree": 0}, "mean_difference": -3.0, "mean_absolute_difference_as_percent_of_the_mean_size": 6.4, "mean_absolute_difference_in_changes_between_members_as_percent_of_their_mean_size": 53.9}, "LDA against r²SCAN+rVV10": {"on_each_member's_sign": {"agree": 2, "disagree": 0}, "on_each_pair's_order": {"agree": 1, "disagree": 0}, "mean_difference": -0.4, "mean_absolute_difference_as_percent_of_the_mean_size": 4.7, "mean_absolute_difference_in_changes_between_members_as_percent_of_their_mean_size": 49.4}}}]}